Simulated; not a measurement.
{"formula": "Sm2CoGa8", "space_group": "P4/mmm", "property": "electric field gradients and quadrupole couplings", "method": {"name": "r²SCAN", "program": "our DFT code", "known_error": "In our tests on 74 crystals, 83 quadrupole couplings of various elements lay typically 10% from the measured ones, and within 25% four times in five, though small ones can be far off."}, "notes": ["The gradients are for atoms at rest. Vzz is the tensor's principal value of largest size. A coupling is the size of eQVzz/h, for the isotope's tabulated quadrupole moment Q (Stone, IAEA, INDC(NDS)-0833, 2021). A site's number counts its element's sites in the structure's order.", "In our tests on five metals of lanthanides with 4f in the core, each relaxed in both codes, our DFT code's and VASP's gradients at atoms other than the lanthanide and Pt differed by up to a quarter, and small ones and their asymmetries by more.", "Any hyperfine field from the 4f moments of Sm is left out.", "The remaining notes are on the crystal's structure and ground state.", "Sm is calculated as trivalent, with its 4f electrons held in the core, so their moment and levels are left out. Its PAW file is pslibrary's, regenerated with an added f projector that was set by agreement with VASP.", "r²SCAN puts the magnetic metals Cr, Fe and Co too low in energy beside many of their compounds, so one that has been made can seem unstable, most of all where that element is among its competing phases."], "caution": "Some of these results are doubtful; see the notes after them.", "structure": {"cell": {"a": 4.244, "c": 11.161}, "sites": [["Sm", "2g", 0, 0, 0.3044], ["Co", "1a", 0, 0, 0], ["Ga", "2e", 0, 0.5, 0.5], ["Ga", "2h", 0.5, 0.5, 0.3017], ["Ga", "4i", 0, 0.5, 0.1133]], "relaxed_in": "r²SCAN", "starting_structure": "a calculated one from the Materials Project"}, "values": {"sites": {"Sm": {"Vzz_1e21_V_per_m2": null}, "Co": {"Vzz_1e21_V_per_m2": -1.3, "asymmetry": 0.0, "isotope": "59Co", "quadrupole_coupling_size_MHz": 13.2, "highest_NQR_line_MHz": 2.83}, "Ga1": {"Vzz_1e21_V_per_m2": 7.33, "asymmetry": 0.1, "Vzz_axis": "at right angles to c", "isotope": "69Ga", "quadrupole_coupling_size_MHz": 30.3, "highest_NQR_line_MHz": 15.2}, "Ga2": {"Vzz_1e21_V_per_m2": 6.45, "asymmetry": 0.0, "Vzz_axis": "along c", "isotope": "69Ga", "quadrupole_coupling_size_MHz": 26.7, "highest_NQR_line_MHz": 13.3}, "Ga3": {"Vzz_1e21_V_per_m2": 13.0, "asymmetry": 0.39, "Vzz_axis": "at right angles to c", "isotope": "69Ga", "quadrupole_coupling_size_MHz": 54.0, "highest_NQR_line_MHz": 27.6}}}, "ground_state": {"method": "r²SCAN", "program": "our DFT code", "energy_above_hull_meV_per_atom": 42, "magnetic_order_without_4f_moments": "none"}, "notes_on_the_results": {"notes": ["In 10²¹ V/m², Vzz comes out as +0.31 (asymmetry 0.00) at Sm. That isn't given as a value, since the 4f electrons are frozen as a round shell, which leaves out their own gradient.", "By Löwdin's projections, Ga1's p orbital along the axis of Vzz holds 0.54 electrons, and the two across it 0.69 each on average; Ga2's p orbital along the axis of Vzz holds 0.59 electrons, and the two across it 0.70 each on average; Ga3's p orbital along the axis of Vzz holds 0.52 electrons, and the two across it 0.77 each on average. These counts move charge from anions to cations, so they compare only between sites with like neighbours, and to about 0.03 electron. In our tests such counts followed large changes of a gradient, but not always those of about 10%.", "At Co, a coarser mesh of k-points may change the gradient by up to a quarter, or by 0.04 × 10²¹ V/m² where it is small."]}, "run_times": {"this_property": ["Our DFT code, r²SCAN single point with electric field gradients (11 atoms, 968 k-points): 12 s on 16 vCPUs (AMD EPYC).", "Our DFT code, r²SCAN single point with electric field gradients (11 atoms, 432 k-points): 28 s on 4 vCPUs (AMD EPYC).", "Our DFT code, r²SCAN single point (11 atoms, 432 k-points): 37 s on 4 vCPUs (AMD EPYC).", "Together these used 7.5 vCPU-minutes."]}}